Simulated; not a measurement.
{"formula": "Al2O3", "space_group": "R-3c", "property": "vacancy", "of": {"defect": "Al vacancy", "charge": 0}, "method": {"name": "r²SCAN supercell, relaxed in a fixed cell", "program": "dft", "known_error": "In 25 pure metals the vacancy's energy was 0.3 eV from the measured one on average and up to 1.1 eV off, and five vacancies other than O's in compounds with a gap were 0.2 to 1.1 eV too low; no alloy or metallic compound was checked, and of magnetic compounds only two oxides, whose O vacancies were 0.3 and 0.9 eV too high."}, "notes": ["It is in a supercell of 120 atoms that repeats every 10.3 Å.", "In the compound the chemical potential of Al is at most its element's, and wherever it is lower, the vacancy costs less by as much.", "Only the neutral defect was calculated, though in a crystal with a gap a charged one may cost less.", "The remaining notes are on the crystal's structure and ground state.", "The gap in r²SCAN is typically 20 to 30% too narrow, by our tests."], "caution": "Some of these results are doubtful; see the notes after them.", "values": {"formation_energy_with_its_atom_put_in_its_element_eV": 13.03, "the_same_with_no_atom_moved_eV": 14.28, "element_as": "fcc Al (space group Fm-3m)", "change_of_net_moment_muB": 3.0}, "structure": {"cell": {"a": 4.759, "c": 12.995}, "sites": [["Al", "12c", 0, 0, 0.1481], ["O", "18e", 0.3064, 0, 0.25]], "relaxed_in": "r²SCAN", "starting_structure": "a measured one from the Crystallography Open Database"}, "ground_state": {"method": "r²SCAN", "program": "dft", "energy_above_hull_meV_per_atom": 0, "magnetic_order": "none"}, "notes_on_the_results": {"notes": ["Relaxing moves the nearest atoms: 6 O by 0.15 Å outwards on average.", "The crystal's gap in r²SCAN is 7.14 eV, and the vacancy leaves 2.0 electrons in it, about 0.4 eV above the valence band, and 3.0 empty states in it, about 0.8 eV above the valence band. Further filled levels lie up to about 0.1 eV above the valence band.", "Many real oxides, nitrides and halides trap a hole on one or two anions beside a cation's vacancy, and a functional without exact exchange tends to spread it. So such a vacancy's empty levels may lie much deeper in the gap, and nothing here shows that it is a shallow acceptor.", "A learned potential (PET-OMat) gave DFT its first guess, and found no other low minimum by pushing the atoms around this vacancy. Four further starting structures for DFT had a new bond between two of the vacancy's anions. Those gave no clearly lower form. Also relaxed: the same site from a starting structure with bonded anions, 0.60 eV higher (its largest move is O's 0.78 Å, its shortest new contact is O–O at 1.51 Å and its highest filled level lies about 0.7 eV above the valence band); the same site from a starting structure with bonded anions, 0.93 eV higher (its largest move is O's 1.59 Å, its shortest new contact is O–O at 1.39 Å and its highest filled level lies about 1.3 eV above the valence band); the same site from a starting structure with bonded anions, 1.55 eV higher (its largest move is O's 1.36 Å, its shortest new contact is O–O at 1.45 Å and its highest filled level lies about 1.0 eV above the valence band); the same site from a starting structure with bonded anions, 1.72 eV higher."]}, "run_times": {"this_property": ["The learned potential PET-OMat, relaxations of a supercell with a vacancy (119 atoms, 1 defect position): 61 s on 16 vCPUs (Intel Xeon).", "r²SCAN relaxation in a fixed cell, 11 runs (8 k-points): from 40 s (120 atoms, 5 steps) to 2.4 min (119 atoms, spin-polarised, 8 steps) on 16 vCPUs, summing to 17 min.", "r²SCAN single point, 14 runs (119 atoms, spin-polarised): from 54 s (8 k-points) to 3.2 min (3×3×3 k-mesh) on 16 vCPUs, summing to 18 min.", "r²SCAN single point, 2 runs (10 atoms): 8 s (96 k-points) and 11 s (324 k-points) on 4 vCPUs (AMD EPYC).", "Together these used 9.6 vCPU-hours.", "Its runs, timed or not, include those on the perfect crystal, but not any shared ones behind its element's energy."]}}